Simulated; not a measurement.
{"formula": "ScAg6Al6", "space_group": "Immm", "property": "plasma frequency and Fermi velocity", "method": {"name": "r²SCAN", "program": "The DFT code and BoltzTraP2 26.3.1", "known_error": "In our tests on 28 metals, its plasma frequencies missed the measured ones by 13% in the median and were mostly too high, most of all in the magnets Fe and FeSn, at 1.7 and 2.6 times the measured."}, "notes": ["BoltzTraP2 interpolated the bands from 407 irreducible k-points. The sums over the Fermi surface are at 300 K, without spin–orbit coupling. The plasma frequency is Drude's, unscreened. All electrons are taken to have one mean free path λ, which isn't calculated. Correlations that make electrons heavier are left out."], "values": {"plasma_frequency_eV": 3.92, "rms_fermi_velocity_1e5_m_per_s": 6.09, "resistivity_times_mean_free_path_1e-16_ohm_m2": 21.1, "lowest_plasma_frequency_eV": 3.5, "highest_plasma_frequency_eV": 4.28, "resistivity_times_mean_free_path_along_best_axis_1e-16_ohm_m2": 17.7, "resistivity_times_mean_free_path_along_worst_axis_1e-16_ohm_m2": 27.1}, "structure": {"cell": {"a": 5.324, "b": 8.941, "c": 9.266}, "sites": [["Sc", "2a", 0, 0, 0], ["Ag", "4g", 0, 0.3353, 0], ["Ag", "4i", 0, 0, 0.3443], ["Ag", "4j", 0.5, 0, 0.1877], ["Al", "4h", 0, 0.2693, 0.5], ["Al", "8k", 0.25, 0.25, 0.25]], "relaxed_in": "r²SCAN", "starting_structure": "a calculated one from the Alexandria database"}, "ground_state": {"method": "r²SCAN", "program": "dft", "energy_above_hull_meV_per_atom": 53, "magnetic_order": "none"}, "notes_on_the_results": {"notes": ["The plasma frequency is 4.28 eV along a, 3.93 along c and 3.50 along b, with a root mean square of 3.92. On their own k-mesh, these sums have 0.27 states per eV and atom at the Fermi level.", "The resistivity times λ is 17.7 × 10⁻¹⁶ Ω m² along a, 20.4 along c and 27.1 along b, with a harmonic mean of 21.1."]}, "run_times": {"this_property": ["r²SCAN single point with band energies, 5 runs (13 atoms, 256 k-points): from 10 s (bands at 71 k-points) to 19 s (bands at 407 k-points) on 16 vCPUs (AMD EPYC), summing to 76 s.", "BoltzTraP2, band interpolation and Boltzmann transport, 3 runs (13 atoms, 5 bands): from 6 s (71 irreducible k-points) to 6 s (407 irreducible k-points) on 4 vCPUs (AMD EPYC), summing to 18 s.", "Together these used 21 vCPU-minutes."]}}